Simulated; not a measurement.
{"formula": "PtSnS", "space_group": "Pca2_1", "property": "core-level binding energy in X-ray photoemission", "of": {"line": "S 2p3/2"}, "method": {"name": "HSE06 without the valence electrons' spin–orbit coupling, with a core electron taken out of one atom in a supercell of 24 atoms, and the valence electrons relaxed (ΔSCF)", "program": "dft", "known_error": "In our tests without moments, this calculation in HSE06 missed 25 measured lines of B to Ti by 0.45 eV on average, mostly on the low side."}, "notes": ["The hole leaves the supercell charged. The DFT code adds 0.16 eV for its periodic images, with the electrons' permittivity of 16.6 to 17.3 that it gives in r²SCAN.", "Counted from the valence band's top, an energy tells as much of that top as of the atom's charge, and a spectrum that is counted from the Fermi level would lie higher.", "The energies are the calculation's own, with no measured line to set their scale. In the supercell, the DFT code's search for a lower state of the electrons was off. Satellites, vibrations and surfaces are left out."], "structure": {"cell": {"a": 6.165, "b": 6.174, "c": 6.144}, "sites": [["Pt", "4a", 0.0072, 0.2359, 0], ["Sn", "4a", 0.1163, 0.6334, 0.1131], ["S", "4a", 0.1196, 0.1277, 0.3787]], "relaxed_in": "r²SCAN", "starting_structure": "a calculated one from the Open Quantum Materials Database"}, "values": {"binding_energy_from_the_valence_band_top_eV": 161.07, "counted_from": "the valence band's top"}, "ground_state": {"method": "r²SCAN", "program": "dft", "energy_above_hull_meV_per_atom": 0, "magnetic_order": "none"}, "notes_on_the_results": {"notes": ["The same calculation in plain r²SCAN gives 163.24 eV. Part of that difference is the core's own, and alike in all of the element's crystals.", "The energies include +0.05 eV, by which a finer search of the k-points moves their zero in the ground state's own functional.", "The remaining notes are on the crystal's structure and ground state.", "At its size, the gap in r²SCAN is typically 20 to 40% too narrow, by our tests, and can be under half the real one."]}, "run_times": {"this_property": ["HSE06 single point (12 atoms, 32 k-points): 25 s on 16 vCPUs (AMD EPYC).", "r²SCAN DFPT permittivity and Born charges with their ground state (12 atoms, 128 k-points, further k-points of its own for the field's response): 53 s on 16 vCPUs (AMD EPYC).", "pydefect, image-charge correction: 2 s on 4 vCPUs (AMD EPYC).", "HSE06 ΔSCF core-level binding energy from a ground state and a spin-polarised core-hole run (24 atoms, 16 k-points): 20 min on 16 vCPUs (AMD EPYC).", "r²SCAN single point (12 atoms, 32 k-points): 11 s on 4 vCPUs (AMD EPYC).", "r²SCAN ΔSCF core-level binding energy from a ground state and a spin-polarised core-hole run (24 atoms, 16 k-points): 50 s on 16 vCPUs (AMD EPYC).", "Together these used 5.8 vCPU-hours."]}}